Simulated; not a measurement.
{"film": "amorphous In–Ga–Zn oxide (In:Ga:Zn = 2:1:1)", "defect": "one added H", "method": "Plane-wave PAW DFT in VASP 6.6.1, with the potentials In_d, Ga_d_GW, Zn, O and H, at 450 eV, in a periodic amorphous cell of about 72 metal atoms, made self-consistent at the one k-point (¼, ¼, ¼). Each run begins with a rough one in PBEsol, which in a charged cell gives a BRMIX warning, as it starts from neutral atoms. Every run is a single point at a structure that r²SCAN relaxed in our DFT code, in a cell that a learned potential had quenched. A defect's structure is a minimum from a search about one site. It needn't be the lowest there, nor its charge the stable one. The cell has one defect for about 100 O, and a uniform background cancels any charge. Its O are matched to the perfect film's by the least movement, which also names any vacant site, and a distance from the defect is from the nearest of that site and its H. r²SCAN and LAK are meta-GGAs, and HSE06 is a screened hybrid. A shift is a core electron's binding energy, as XPS sees it, less its element's mean in the perfect cell. An initial-state shift has no hole, and is that of the depth of r²SCAN's 1s level, for the metals too. A shift with the hole comes from the cost in total energy of taking an electron from one atom's O 1s, In 3d, Ga 2p or Zn 2p shell and out of the cell, while the valence electrons relax, without spin, and the atoms and the other core electrons are held. That cost less the 1s level's depth is set against its mean over eight O, or two atoms of that metal, drawn at random from the perfect cell, and the difference is added to the initial-state shift. A defect's cell is aligned with the perfect one on the levels of the half of the atoms that lie furthest from the defect. The atoms described are any hydroxyl's O, the nearest metal to any H on metal and, where electrons are trapped, the nearby metal or pair of metals whose spheres gain most s electrons in r²SCAN. Beside an H, those must also match the metals that hold the electrons in our DFT code. If that leaves no O or no metal, the most changed one is added, which is that within 4 Å whose 1s level the defect moves most, up or down. In, Ga and Zn count as bonded to O within 2.65, 2.35 and 2.5 Å, and to H within 2.45, 2.2 and 2.25, and H to O within 1.3.", "film's_making": "The film is modelled by 8 cubic, periodic and stoichiometric cells of 171 atoms, with no surface and no hydrogen of their own. A learned potential cooled each from a melt, at 10 K/ps from 1,900 to 700 K, at no pressure. r²SCAN relaxed the cells to zero pressure, though a cube keeps a shear stress of about 1 GPa, and aged them: it put a vacancy (neutral, and +2) or a proton at each O, or a hydride beside each metal atom, relaxed, undid that and relaxed again, and kept any form that was over 0.04 eV lower with no O–O or metal–metal bond. A wider search can still find lower ones. A sputtered or ALD film isn't made so, and its structure may differ.", "known_errors": "An initial-state shift can have the wrong sign beside a defect: in our first 450 or so defects, r²SCAN's hole added 0.4 to 1.0 eV at a hydroxyl, and took 0.3 to 1.0 eV from a metal with trapped electrons, 0.2 ± 0.1 from a hydride's metal and 0.1 ± 0.2 from an O beside a vacancy. Beside a charged defect that was alone, with no free carriers, the shifts would be roughly 0.2 eV higher for each positive charge and lower for each negative one, which can be 100% of them, and that isn't added. The few drawn atoms leave the zero of the shifts with a hole unsure by about 0.04 eV, or 8% of a shift of 0.5 eV. In five defects' cells, a cutoff of 600 eV or four k-points moved r²SCAN's shifts by at most 0.01 eV, or 2% of their mean size. Between gases, such shifts were within about 5% of those of PySCF with all electrons, though each metal had only two or three gases. No larger cell was tried, and no second code has repeated a film.", "lab_check": "Against hydroxyls' measured O 1s shifts in eight crystalline hydroxides and oxyhydroxides, r²SCAN's were 14% (0.16 eV) off on average, mostly too small, which passes our bar of 25%. LAK's and HSE06's were 12% off. In amorphous InGaZnO₄, ZnGa₂O₄ and ZnAl₂O₄, seven separations of O 1s from a metal's line, less the same in that metal's own oxide, were 92% (0.23 eV) off in r²SCAN, which misses that bar, though the sources themselves scatter by 0.1 to 0.3 eV. The shifts of metal–metal bonds in GaSe and InSe had the right sign and were 33% too small, but are too few for a test. No shift at a vacancy or a hydride was checked.", "series": "XPS shifts: added H atoms in amorphous In–Ga–Zn oxide (In:Ga:Zn = 2:1:1)", "cell": {"name": "cell 7, site 111", "atoms_with_no_defect": "In36 Ga18 Zn18 O99", "side_Å": 13.11, "film's_density_g/cm³": 6.1}, "charge": "−1", "hydrogen_is": "H on metal", "atoms_within_4_Å_of_the_defect_or_described_below,_by_their_numbers_in_this_cell,_xyz_in_Å": "H 171: 0.00 0.00 0.00; In 3: -0.32 1.06 1.40; Zn 64: -0.10 -1.40 -1.36; O 103: -1.72 -1.73 -0.40; O 72: 0.86 -2.33 0.27; O 112: 0.76 2.45 -0.10; O 86: 1.85 0.51 1.85; O 84: -1.02 0.83 -2.41; O 119: 1.48 -0.70 -2.23; In 27: 2.50 1.20 -0.12; O 133: -2.49 1.11 1.04; In 9: -0.87 -2.37 1.50; Ga 51: -2.91 -0.45 0.02; O 164: -1.08 -0.54 2.73; Zn 71: -0.24 2.53 -1.78; In 7: 2.19 -1.62 1.76; O 167: 3.36 -0.78 -0.15; In 1: 0.45 0.31 -3.81; Ga 38: 3.02 -1.62 -1.78; O 105: -0.38 2.88 2.58", "about_this_form": ["This form came from a search for H on metal, which usually isn't the lowest at this charge: in r²SCAN a hydroxyl beside a metal–metal bond is often lower."], "atoms": [{"line": "O 1s of atom 103", "is": "the most changed O within 4 Å", "neighbours_(and_how_many_O_each_metal_has)": "Ga at 1.80 Å (4 O), Zn at 1.91 Å (4 O), In at 2.19 Å (5 O)", "from_the_defect_Å": 2.47, "in_the_perfect_film": "Ga at 1.85 Å (4 O), Zn at 1.92 Å (4 O), In at 2.22 Å (5 O), In at 2.27 Å (6 O)", "moved_from_there_Å": 1.3, "initial-state_shift_in_r²SCAN_eV": -0.44, "of_which_the_change_from_the_perfect_film_eV": -0.72, "shift_with_the_hole_eV": {"r²SCAN": -0.39, "LAK": -0.42, "HSE06": -0.43}}, {"line": "In 3d of atom 3", "is": "the nearest metal to an H on metal", "neighbours": "O at 2.17, 2.20, 2.21, 2.28 and 2.32 Å; H at 1.79 Å; nearest metal Zn at 2.93 Å", "from_the_defect_Å": 1.79, "in_the_perfect_film": "O at 2.15, 2.17, 2.20, 2.20, 2.26 and 2.27 Å; nearest metal Zn at 2.92 Å", "moved_from_there_Å": 0.1, "initial-state_shift_in_r²SCAN_eV": 0.11, "of_which_the_change_from_the_perfect_film_eV": -0.25, "shift_with_the_hole_eV": {"r²SCAN": -0.14, "LAK": -0.1, "HSE06": -0.16}}], "other_atoms_within_4_Å": {"columns": "the atom (and its neighbours), its distance from the defect in Å, its initial-state shift in r²SCAN, and the change in that from the perfect film, in eV", "rows": ["Zn 64 (4 O and 1 H, was 4 O) 1.95 -0.23 -0.28", "O 72 (In3Zn) 2.50 -0.42 -0.08", "O 112 (In2Zn2) 2.56 0.19 -0.39", "O 86 (In4) 2.67 -0.17 -0.17", "O 84 (InZn2) 2.75 -0.42 0.05", "O 119 (InGaZn, was In2GaZn) 2.76 -0.14 -0.37", "In 27 (5 O, was 6 O) 2.78 0.27 -0.09", "O 133 (In2GaZn) 2.91 -0.24 -0.33", "In 9 (5 O) 2.94 0.10 -0.19", "Ga 51 (4 O) 2.95 -0.46 -0.11", "O 164 (In3Zn) 2.98 0.43 -0.08", "Zn 71 (4 O) 3.10 -0.40 -0.02", "In 7 (6 O) 3.25 -0.45 0.04", "O 167 (In3Ga) 3.45 0.12 -0.02", "In 1 (6 O) 3.85 -0.48 -0.04", "Ga 38 (4 O) 3.86 0.22 -0.14", "O 105 (In2GaZn) 3.89 0.66 0.12"]}, "initial-state_shifts_in_r²SCAN_of_the_cell's_99_O": {"mean_change_from_the_perfect_film_of_the_10_within_4_Å_eV": -0.2, "greatest_eV": {"here": 0.84, "at_the_same_sites_in_the_perfect_film": 0.89}, "number_over_+0.8_eV": {"here": 2, "at_the_same_sites_in_the_perfect_film": 2}}, "rough_addition_to_the_shifts_beside_the_defect_if_it_were_alone,_with_no_background_or_free_carriers,_as_a_point_charge_in_the_film's_calculated_static_permittivity_eV": -0.18, "mean_seconds_for_one_hole_on_16_vCPUs,_with_the_last_two_starting_from_r²SCAN's_orbitals": {"the start in PBEsol": 209, "r²SCAN": 310, "LAK": 382, "HSE06": 2416}, "run_times": ["r²SCAN ground state, with core levels and field gradients, in VASP, 2 runs (171 to 172 atoms): 644 to 944 s each on 16 vCPUs (AMD EPYC, Intel Xeon).", "single points with a core hole in r²SCAN, then LAK, then HSE06, in VASP, 2 runs (172 atoms): 3,169 to 3,469 s each on 16 vCPUs (AMD EPYC, Intel Xeon).", "LAK ground state, with core levels and field gradients, in VASP (172 atoms): 1,050 s on 16 vCPUs (AMD EPYC).", "HSE06 ground state, with core levels and field gradients, in VASP (172 atoms): 2,554 s on 16 vCPUs (Intel Xeon)."]}